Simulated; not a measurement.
{"formula": "Cu2HgSnTe4", "space_group": "I-42m", "property": "phonon spectrum", "method": {"name": "harmonic phonons by finite displacements in r²SCAN+rVV10", "program": "The DFT code for the forces and phonopy 4.13 for the interpolation, with our own scripts for the force constants and sums", "known_error": "In our tests on crystals that r²SCAN makes metals without moments, the entropy at 298 K was typically 2% from the measured one and at worst 13% too low (13 crystals), the highest optical frequency at Γ, without any longitudinal shift, typically 4% and at worst 14% (14), and the zone's boundary wasn't tested."}, "notes": ["The force constants are from frozen waves at 4 distinct wavevectors, on a superlattice that is at least 12 Å across.", "The electrons are smeared by 0.15 eV, which weakens any anomaly that comes from the Fermi surface.", "The sums over the modes are given whether or not the crystal survives to each temperature, and leave out anharmonicity, thermal expansion and the electrons' part.", "The k-points can move a metal's low modes far: in our tests a denser mesh raised one by half in one metal, and made a large imaginary one real in another.", "An instability that the Fermi surface causes between the calculated wavevectors could be missed, as could a weak one to a uniform strain.", "The Debye temperature is that of a Debye spectrum with the same mean frequency, and can lie far from the usual one, which rests on the sound waves.", "The dispersion's lines are in the reciprocal axes of the conventional cell, and run from Γ up to the wave that doubles the primitive cell. A point with * is interpolated, which is least sure for the lowest branches, and can make a real mode imaginary.", "Wavevectors q are in the reciprocal axes of the conventional cell.", "The values leave out spin–orbit coupling.", "The remaining notes are on the crystal's structure and ground state.", "r²SCAN+rVV10 puts Cu's and Ag's filled d levels too high, so such a compound's gap is typically 0.6 to 1.1 eV too narrow, and can close."], "caution": "Some of these results are doubtful; see the notes after them.", "structure": {"cell": {"a": 6.222, "c": 12.291}, "sites": [["Cu", "4d", 0, 0.5, 0.25], ["Hg", "2a", 0, 0, 0], ["Sn", "2b", 0, 0, 0.5], ["Te", "8i", 0.2476, 0.2476, 0.3574]], "relaxed_in": "r²SCAN+rVV10", "starting_structure": "a calculated one from the Materials Project"}, "values": {"has_imaginary_modes": false, "highest_frequency_cm-1": 194, "optical_frequencies_at_gamma_cm-1": [34, 34, 48, 61, 61, 62, 113, 113, 125, 130, 133, 139, 146, 154, 154, 163, 171, 171, 175, 175, 191], "frequencies_at_zone_boundary_cm-1": {"q = (0, 0, 1)": [27, 27, 34, 39, 39, 51, 54, 54, 77, 91, 115, 115, 138, 141, 142, 150, 157, 157, 159, 171, 171, 179, 179, 194], "q = (1/2, 1/2, 0)": [28, 30, 30, 34, 39, 41, 54, 60, 96, 103, 108, 123, 124, 133, 142, 155, 156, 156, 158, 171, 173, 174, 177, 193], "q = (1/2, 0, 1/2)": [33, 35, 37, 44, 54, 57, 62, 62, 88, 88, 110, 115, 130, 130, 131, 146, 147, 167, 168, 171, 173, 180, 182, 185]}, "dispersion_cm-1": {"(ζ, 0, 0)": {"ζ = 0": [0, 0, 0, 34, 34, 48, 61, 61, 62, 113, 113, 125, 130, 133, 139, 146, 154, 154, 163, 171, 171, 175, 175, 191], "ζ = 1/4*": [22, 26, 35, 41, 45, 48, 55, 63, 66, 108, 111, 126, 127, 131, 134, 145, 150, 160, 168, 171, 172, 177, 177, 188], "ζ = 1/2*": [32, 36, 37, 45, 54, 56, 62, 62, 82, 96, 105, 118, 127, 131, 132, 147, 147, 167, 169, 171, 172, 180, 182, 185], "ζ = 3/4*": [32, 33, 35, 45, 47, 54, 55, 56, 81, 96, 108, 116, 131, 136, 137, 148, 151, 164, 165, 171, 172, 179, 181, 190], "ζ = 1": [27, 27, 34, 39, 39, 51, 54, 54, 77, 91, 115, 115, 138, 141, 142, 150, 157, 157, 159, 171, 171, 179, 179, 194]}, "(ζ, ζ, 0)": {"ζ = 0": [0, 0, 0, 34, 34, 48, 61, 61, 62, 113, 113, 125, 130, 133, 139, 146, 154, 154, 163, 171, 171, 175, 175, 191], "ζ = 1/8*": [15, 17, 29, 35, 42, 47, 56, 62, 66, 109, 114, 126, 128, 132, 136, 146, 153, 155, 166, 171, 171, 175, 177, 190], "ζ = 1/4*": [26, 31, 36, 36, 48, 50, 59, 62, 68, 103, 115, 121, 129, 132, 135, 146, 153, 156, 169, 170, 172, 176, 179, 188], "ζ = 3/8*": [30, 32, 33, 36, 44, 47, 52, 60, 86, 102, 112, 119, 128, 133, 139, 150, 154, 156, 165, 171, 173, 177, 177, 191], "ζ = 1/2": [28, 30, 30, 34, 39, 41, 54, 60, 96, 103, 108, 123, 124, 133, 142, 155, 156, 156, 158, 171, 173, 174, 177, 193]}, "(0, 0, ζ)": {"ζ = 0": [0, 0, 0, 34, 34, 48, 61, 61, 62, 113, 113, 125, 130, 133, 139, 146, 154, 154, 163, 171, 171, 175, 175, 191], "ζ = 1/4*": [11, 11, 22, 35, 35, 47, 60, 60, 60, 113, 113, 124, 127, 134, 142, 146, 155, 155, 162, 171, 171, 176, 176, 192], "ζ = 1/2*": [20, 20, 36, 36, 38, 49, 56, 57, 57, 114, 114, 114, 130, 137, 145, 147, 156, 156, 161, 171, 171, 177, 177, 192], "ζ = 3/4*": [25, 25, 36, 38, 38, 53, 54, 54, 65, 101, 114, 114, 134, 141, 143, 149, 156, 156, 160, 171, 171, 178, 178, 193], "ζ = 1": [27, 27, 34, 39, 39, 51, 54, 54, 77, 91, 115, 115, 138, 141, 142, 150, 157, 157, 159, 171, 171, 179, 179, 194]}}, "density_of_states": {"bin_width_cm-1": 10, "percent_of_modes": [0, 0, 3, 11, 7, 9, 4, 1, 1, 3, 4, 7, 4, 8, 6, 5, 7, 14, 5, 1]}, "mean_frequency_cm-1": 111, "mean_frequency_by_element_cm-1": {"Cu": 124, "Hg": 61, "Sn": 127, "Te": 114}, "debye_temperature_of_the_mean_frequency_K": 214, "widest_gap_cm-1": 0, "zero_point_energy_meV_per_atom": 20.7, "vibrational_free_energy_meV_per_atom": {"50 K": 19, "100 K": 11, "200 K": -18, "298 K": -60, "600 K": -230, "1000 K": -516}, "vibrational_entropy_J_per_K_mol_atoms": {"50 K": 9.1, "100 K": 20.3, "200 K": 35.4, "298 K": 45.0, "600 K": 62.1, "1000 K": 74.8}, "isochoric_heat_capacity_J_per_K_mol_atoms": {"50 K": 12.2, "100 K": 19.7, "200 K": 23.4, "298 K": 24.2, "600 K": 24.8, "1000 K": 24.9}, "isochoric_specific_heat_at_298_K_J_per_g_K": 0.203, "mean_on_site_force_constant_N_per_m": {"Cu": 67, "Hg": 62, "Sn": 140, "Te": 116}, "rms_displacement_along_one_axis_at_298_K_Å": {"Cu": 0.14, "Hg": 0.155, "Sn": 0.113, "Te": 0.116}, "rms_displacement_along_one_axis_at_0_K_Å": {"Cu": 0.053, "Hg": 0.044, "Sn": 0.04, "Te": 0.04}, "rms_displacement_by_axis_at_298_K_Å": {"Cu": {"c": 0.145, "perpendicular to c": 0.137}, "Hg": {"c": 0.148, "perpendicular to c": 0.159}, "Sn": {"c": 0.109, "perpendicular to c": 0.115}, "Te": {"c": 0.115, "perpendicular to c": 0.116}}}, "ground_state": {"method": "r²SCAN+rVV10", "program": "dft", "energy_above_hull_meV_per_atom": 2, "magnetic_order": "none"}, "notes_on_the_results": {"notes": ["The zone's boundary is listed only where a wave doubles the cell. The softest mode there has 57% of its kinetic energy on Hg and 31% on Te, and moves the atoms mostly perpendicular to c. Hg moves furthest.", "The spectrum has no gap wider than 6 cm⁻¹.", "It's calculated as a metal, without LO–TO splitting, so if the real crystal has a gap, the top of each band of modes may be too low."]}, "run_times": {"this_property": ["r²SCAN+rVV10 single point (8 atoms, 8×8×8 k-mesh): 4.2 min on 4 vCPUs (Intel Xeon).", "r²SCAN+rVV10 single point, 34 runs: from 66 s (8 atoms, 8×8×8 k-mesh) to 5.5 min (16 atoms, 256 k-points) on 16 vCPUs, summing to 1.7 h.", "phonopy, phonon spectrum and thermal properties from given force constants (8 atoms): 2 s on 4 vCPUs (Intel Xeon).", "phonopy, phonon density of states from given force constants (8 atoms): 1 s on 4 vCPUs (Intel Xeon).", "phonopy, phonon dispersion from given force constants (8 atoms): 2 s on 4 vCPUs (Intel Xeon).", "Together these used 27 vCPU-hours."]}}